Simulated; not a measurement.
{"formula": "Y6AuTe5", "space_group": "C2/m", "property": "relaxed structure and formation energy", "method": {"name": "r²SCAN+rVV10", "program": "dft"}, "notes": ["A learned potential took the relaxation's first steps, and DFT finished it. No distortion of lower symmetry was looked for, except any that an order of spins or orbitals brings, so the crystal may be unstable against one.", "The values with spin–orbit coupling rest on a further run, with no atom moved. All the others leave it out.", "The hull is built from a list of measured and predicted phases of these elements, in the same method. Most of those were relaxed by a learned potential and then loosely by DFT, which in a few left the potential's cell as it was.", "In our tests the cohesive energies of 22 transition metals missed by 0.4 eV per atom on average, and a compound carries its elements' errors in proportion.", "The states at the Fermi level are averaged over about 0.1 eV.", "A label such as Y1 counts that element's sites, in the structure's order.", "The formation energy is relative to hcp Y (ferromagnetic in r²SCAN+rVV10, unlike the real metal; the moments lower that metal by about 40 meV per Y atom), fcc Au and trigonal Te.", "Our list of phases has no other structure of this formula, so none was compared."], "structure": {"cell": {"a": 7.53, "b": 12.989, "c": 7.504, "beta": 109.32}, "sites": [["Y", "4i", 0.2275, 0, 0.7601], ["Y", "8j", 0.2305, 0.1543, 0.2313], ["Au", "2a", 0, 0, 0], ["Te", "2d", 0, 0.5, 0.5], ["Te", "4g", 0, 0.3356, 0], ["Te", "4h", 0, 0.1776, 0.5]], "relaxed_in": "r²SCAN+rVV10", "before_relaxation": {"source": "a calculated one from the Alexandria database", "space_group": "C2/m", "cell": {"a": 7.566, "b": 13.053, "c": 7.544, "beta": 109.36}, "sites": [["Y", "4i", 0.2292, 0, 0.7576], ["Y", "8j", 0.2324, 0.1558, 0.2328], ["Au", "2a", 0, 0, 0], ["Te", "2d", 0, 0.5, 0.5], ["Te", "4g", 0, 0.3361, 0], ["Te", "4h", 0, 0.1774, 0.5]]}}, "values": {"formation_energy_eV_per_atom": -1.502, "energy_above_hull_meV_per_atom": 0, "cohesive_energy_eV_per_atom": 5.04, "band_gap_eV": 0.0, "states_at_fermi_level_per_eV_per_atom": 0.27, "unenhanced_sommerfeld_coefficient_mJ_per_K2_per_mol_of_atoms": 0.64, "density_g_per_cm3": 6.56, "volume_Å3_per_atom": 28.86, "magnetic_order": "none", "formation_energy_with_spin_orbit_eV_per_atom": -1.506, "band_gap_with_spin_orbit_eV": 0.0, "states_at_fermi_level_with_spin_orbit_per_eV_per_atom": 0.28, "dimensions_of_bonding": 3, "is_polar": false, "nearest_neighbours_Å": {"Y–Au": 2.84, "Y–Te": 3.08}, "neighbours": {"Y1": "1 Au at 2.87 Å and 5 Te (2 at 3.09, 2 at 3.14 and 1 at 3.27 Å)", "Y2": "1 Au at 2.84 Å and 5 Te (3 at 3.08, 1 at 3.10 and 1 at 3.20 Å)", "Au": "6 Y (4 at 2.84 and 2 at 2.87 Å) [octahedron]", "Te1": "6 Y (4 at 3.08 and 2 at 3.27 Å)", "Te2": "6 Y (2 at 3.08, 2 at 3.09 and 2 at 3.10 Å)", "Te3": "6 Y (2 at 3.08, 2 at 3.14 and 2 at 3.20 Å)"}, "lowest_mixture_of_other_formulas": [{"formula": "YTe", "space_group": "P6_3/mmc", "share_of_atoms": 0.833, "formation_energy_eV_per_atom": -1.578, "structure_is_by_analogy": true}, {"formula": "YAu", "space_group": "Cmcm", "share_of_atoms": 0.167, "formation_energy_eV_per_atom": -0.939, "structure_is_from": "the Materials Project"}], "energy_above_that_mixture_meV_per_atom": -31}, "notes_on_the_results": {"notes": ["Through its 5 Te, each Y shares edges with 8 Y, and corners with 9 Y (Y–Te–Y 80 to 180°). That count leaves out Au.", "The YTe in the mixture lies 35 meV per atom below a measured form, which is in space group Fm-3m (COD 9008769).", "The relaxed crystal is itself among the listed phases, one from Alexandria.", "No lower state came from starting with parallel spins."], "on_the_method": {"known_error": "On compounds with a large volume per atom in our tests, it missed measured formation enthalpies by 0.06 eV per atom and volumes by 1.7% on average. Its competing phases and elements may have used any of our builds. Put on one zero, their energies agreed within 0.13 meV per atom in nine of ten, but about one magnetic run in fifty ended in another state."}}, "run_times": {"relaxation_and_ground_state": ["The learned potential PET-MAD, first guess at the structure, which DFT may not use (12 atoms): 18 s on 4 vCPUs (AMD EPYC).", "r²SCAN+rVV10 single point (12 atoms, 3×3×3 k-mesh, spin-polarised): 18 s on 4 vCPUs (AMD EPYC).", "r²SCAN+rVV10 single point, 4 runs (12 atoms): from 7 s (96 k-points, light settings) to 18 s (294 k-points) on 16 vCPUs (AMD EPYC), summing to 45 s.", "r²SCAN+rVV10 relaxation (12 atoms, 5×5×5 k-mesh, 5 steps): 19 s on 16 vCPUs (AMD EPYC).", "r²SCAN+rVV10 single point with band energies (12 atoms, 135 k-points, bands at 211 k-points): 28 s on 16 vCPUs (AMD EPYC).", "r²SCAN+rVV10 single point with density of states (12 atoms, 4×4×4 k-mesh, 8×8×8 k-mesh for the density of states): 15 s on 16 vCPUs (AMD EPYC).", "r²SCAN+rVV10+SOC single point with density of states (12 atoms, 4×4×4 k-mesh, 8×8×8 k-mesh for the density of states): 46 s on 16 vCPUs (AMD EPYC).", "Together these used 43 vCPU-minutes."]}}